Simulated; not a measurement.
{"property": "adsorption energy", "adsorbate": "SiMe3(NC4H8)", "adsorbate_name": "trimethyl(pyrrolidino)silane", "adsorbate_formula": "C7H17NSi", "surface": "TiN(111), with a full layer of O in the places of the next N, and H on one O in three", "series": ["Adsorption of trimethylsilyl compounds, Me3SiX, on TiN(111), with a full layer of O in the places of the next N, and H on one O in three, changing the group X", "Adsorption of SiMe3(NC4H8) on the metals, nitrides and oxides that meet in selective deposition, changing the surface", "Adsorption of SiMe3(NC4H8) on TiN(111), changing how the surface is ended"], "definition": "The energy of the slab with one adsorbate, less those of the relaxed clean slab and the free adsorbate, so that a negative one means binding. It has no zero-point, thermal or spin–orbit term.", "method": "Plane-wave PAW DFT, with a dipole correction and Gaussian smearing of 0.2 eV, extrapolated to none. r²SCAN+rVV10 relaxed the slabs at a cutoff of 570 eV with a shifted 2×2 mesh, and their energies are single points with a shifted 3×3 mesh. rev-vdW-DF2 and vdW-DF2 each relaxed the lowest structure and its references again, with no search of its own (so a looser form may be lower in it) and with the slab scaled to its own lattice, at 510 eV (570 for vdW-DF2). The free adsorbate is in a box, at Γ with 0.01 eV of smearing, relaxed from a conformer that the learned potential OrbMol chose. The DFT code's cutoffs are the middle of a smooth edge, and its single points have its search for lower electronic states. The slab's runs have no spin.", "slab": "The slab was cut from the bulk crystal, with 7 atomic layers, of which 4 are Ti. The lowest 3 are held at the bulk's places. A held layer of O covers its back. Its cell has 48 Ti, 36 N, 24 O and 4 H, and one adsorbate on one side, which is 1.08 per nm².", "search": "The learned potential PET-MAD with D3 and another learned potential proposed poses from 240 starts and 48 further moves. DFT took a few steps in 12 trials, and went on to relax 8. The search was for the whole molecule, and didn't look for its reactions, whose products may lie much lower. Starts were put in contact, so a barrier may lie between the gas and a structure here.", "known_errors": "This sort of face wasn't checked against measurements. On others r²SCAN+rVV10 mostly bound small adsorbates too strongly, with mean errors of 23% for atoms, radicals and CO on bare metals, 31% for other molecules there and 41% on bare conducting compounds. Against the RPA on its own structures, on Cu, Ru, Mo and TiN, r²SCAN+rVV10 bound molecules more strongly by 0.42 eV on average (44%, in 38 cases), and atoms and radicals by 0.45 eV (12%, in 17). rev-vdW-DF2 did so by 21% and 13%. In 70 random cases, two searches that were at least as thorough as this one differed by over 0.05 eV in five (by up to 1.2 eV, or about 50%), and in a sixth only one of them found a minimum with the molecule whole. So a lower structure is missed in a few per cent or more. In 25 cases, 1.3 to 2 times the area moved the energy by 0.02 eV on average (1%), and 0.19 at most. On ten metallic faces two more held layers moved CO's and O's energies by 0.06 eV on average (2%), and by 0.13 at most.", "notes": ["The full, ordered layer is an idealised ending."], "adsorption_energy_eV": {"r²SCAN+rVV10": -0.76, "rev-vdW-DF2": -0.64, "vdW-DF2": -0.62}, "agreement": "The 3 functionals agree on the sign. They span 0.14 eV, or 18% of r²SCAN+rVV10's value.", "lower_product_from_another_start": {"about": "So in r²SCAN+rVV10 the whole adsorbate is at best metastable. The barrier to this wasn't calculated and may be high, and other products may lie lower.", "binding": "It has become C7H18NSi (with H from the slab, with no bond to the surface). Within the slab 1 O–H bond opened.", "energy_from_the_same_zero_eV": {"r²SCAN+rVV10": -1.43, "rev-vdW-DF2": -1.34, "vdW-DF2": -1.25}}, "log10_of_the_desorption_rate_per_s": {"about": "Only an estimate, which takes the binding energy for the barrier. Its prefactor of 1e16 per second is assumed, and could be off by two or three powers of ten. Each 0.1 eV of error in the energy is about another, and r²SCAN+rVV10 mostly binds too strongly, so the true rate is probably higher, and may lie outside the range. A reaction may come first.", "150 °C": {"r²SCAN+rVV10": 7, "range_over_the_functionals": [7, 9]}, "300 °C": {"r²SCAN+rVV10": 9, "range_over_the_functionals": [9, 11]}}, "in_r²SCAN+rVV10": {"geometry": {"about": "A bond here is a distance within 0.4 Å of the sum of two covalent radii, or 0.3 Å with H.", "binding": "No atom of it is within bonding distance of the surface, and it has no ordinary hydrogen bond.", "pair_that_comes_nearest_to_a_bond_ang": {"adsorbate C to surface H": 2.21}, "height_of_its_lowest_C_over_the_outermost_O_ang": 2.93, "its_most_changed_bonds_free_and_adsorbed_ang": {"Si–C": [[1.868, 1.881], [1.876, 1.867], [1.868, 1.866]]}, "largest_move_in_the_slab_but_for_H_ang": {"O": 0.02}, "shortest_distance_to_its_periodic_images_ang": 3.98}, "parts_of_the_energy_eV": {"straining_the_slab": 0.01, "straining_the_adsorbate": 0.01, "between_its_periodic_images_without_the_slab": -0.02, "joining_the_two_in_those_shapes": -0.76}, "rVV10's_term_within_the_whole_eV": -0.49, "bader_charges_e": {"net_on_the_adsorbate's_atoms": 0.04}, "dipole_of_the_free_adsorbate_debye": 0.27, "work_function_clean_and_covered_eV": [3.53, 3.54], "structure": {"about": "In Å, from the slab's nearest atom, with z along the outward normal.", "cell_ang": [[10.347, 0.0, 0.0], [-5.174, 8.961, 0.0], [0.0, 0.0, 34.0]], "adsorbate": ["Si 2.82 0.16 3.39", "C 3.09 -1.36 4.44", "H 2.95 -2.28 3.87", "H 4.10 -1.37 4.85", "H 2.39 -1.39 5.29", "C 3.96 0.08 1.91", "H 3.74 -0.82 1.31", "H 3.80 0.96 1.27", "H 5.01 0.05 2.22", "C 3.18 1.72 4.35", "H 4.20 1.69 4.75", "H 3.11 2.60 3.72", "H 2.50 1.84 5.19", "C -0.91 1.02 2.10", "C -0.97 -0.53 2.16", "C 0.50 -0.97 2.32", "N 1.15 0.19 2.91", "C 0.59 1.35 2.22", "H -1.34 1.42 1.18", "H -1.46 1.45 2.93", "H -1.55 -0.85 3.04", "H -1.45 -0.98 1.29", "H 0.61 -1.85 2.95", "H 0.93 -1.22 1.33", "H 1.03 1.49 1.22", "H 0.77 2.27 2.78"], "nearest_atoms_of_the_slab": ["H 0.00 0.00 0.00", "H 5.10 0.02 0.01", "O -2.60 1.51 -1.06", "O -2.60 -1.48 -1.05", "O 2.58 1.51 -1.05", "O 2.58 -1.47 -1.05", "O -0.01 0.02 -0.96", "O 5.17 0.02 -0.96", "O -0.01 3.00 -1.05", "O -0.01 -2.97 -1.05", "Ti 0.89 1.58 -2.07", "O 5.16 3.00 -1.05", "Ti 0.90 -1.54 -2.08", "O 5.16 -2.97 -1.05", "Ti 3.36 0.02 -2.08", "H -2.60 4.49 0.02", "Ti -1.81 0.02 -2.08", "H 2.57 4.50 0.02", "Ti -1.69 2.94 -2.08", "Ti -1.69 -2.90 -2.07"]}}, "as_the_other_functionals_relaxed_it": {"rev-vdW-DF2": {"lattice_longer_by_percent": 0.1, "distance_from_its_C_to_H_ang": 2.26}, "vdW-DF2": {"lattice_longer_by_percent": 2.5, "distance_from_its_H_to_H_ang": 1.84}}, "orbital_levels_from_the_vacuum_eV": {"about": "An empty level within 1.2 eV of the vacuum is left out.", "r²SCAN+rVV10": {"free_adsorbate": {"highest_filled": -5.0}}}, "runs_below": "They are those on the slab with its adsorbate, and any that ran out of memory. The references' had like inputs, and are left out with their warnings. The first steps were stopped after six on purpose, which the DFT code can call a failure.", "run_times": ["run in the DFT code that needed more memory: 47 s on 8 vCPUs (AMD EPYC).", "relaxations with a learned potential, and not DFT (138 atoms): 56 s on one shared H100.", "search for poses with the learned potential PET-MAD-S 1.6.0 and D3 (138 atoms): 1,881 s on 16 vCPUs (AMD EPYC).", "r²SCAN+rVV10 first steps from several poses in the DFT code, 4 runs (138 atoms): 666 to 1,302 s each on 8 vCPUs (AMD EPYC).", "r²SCAN+rVV10 relaxation, 8 runs (138 atoms): 136 to 1,541 s each on 8 vCPUs (AMD EPYC, Intel Xeon).", "r²SCAN+rVV10 single point, 3 runs (138 atoms): 270 to 387 s each on 16 vCPUs (AMD EPYC).", "rev-vdW-DF2 relaxation, 2 runs (138 atoms): 379 to 520 s each on 8 vCPUs (AMD EPYC).", "rev-vdW-DF2 single point, 2 runs (138 atoms): 87 to 89 s each on 16 vCPUs (AMD EPYC).", "vdW-DF2 relaxation, 2 runs (138 atoms): 516 to 594 s each on 8 vCPUs (AMD EPYC).", "vdW-DF2 single point, 2 runs (138 atoms): 98 to 116 s each on 16 vCPUs (AMD EPYC)."]}